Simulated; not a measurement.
{"formula": "Sc2RhAu", "space_group": "P4/mmm", "property": "orbital make-up of the electronic states", "method": {"name": "r²SCAN, with Löwdin's projections of the states", "program": "our DFT code", "known_error": "In our tests on 61 crystals, our DFT code and VASP agreed within 0.05 eV on a centre and 1 point on a share nine times in ten, but another choice of orbitals often changes a share by 10 to 60% of itself, and typically moves a centre by 0.1 eV, or by 0.3 for an early metal's d and 0.7 for a metal's p."}, "notes": ["Our DFT code projects the states on free atoms' orbitals, made orthogonal by Löwdin's method, and our own script averages over energy, so counts and shares are approximate.", "A shell's centre is the mean energy of the middle 80% of its filled states, over all its element's atoms, and its marks are the means around their 10% and 90% points. Its count includes its share of the bonds, so a formally empty shell has one too.", "Energies are from the Fermi level, and states are counted down to −12 eV, or −17 for Sc 3d. A shell may have gaps between its marks, so its centre is a mean and needn't be a level. Weight in a distant band can pull a mark far out, and the centre too.", "Densities of states are of both spins, and are converged to about 5%, except beside narrow peaks and in dips. Those at the Fermi level are averaged over about 0.1 eV, so beside a steep edge they take in its tail.", "The rest of the states lies in shells that aren't named, such as most elements' outer s, or in no orbital, as between the atoms. Most metals' empty p shells aren't projected on, so their neighbours' counts and shares take in part of that weight.", "The d shell of Sc is wide enough to take in part of the neighbours' states, so its weight in the filled states and at the Fermi level can be too high.", "These states are calculated without spin–orbit coupling, which would split Au 5d."], "structure": {"cell": {"a": 4.697, "c": 3.263}, "sites": [["Sc", "2e", 0, 0.5, 0.5], ["Rh", "1a", 0, 0, 0], ["Au", "1c", 0.5, 0.5, 0]], "relaxed_in": "r²SCAN", "starting_structure": "a calculated one from the Alexandria database"}, "values": {"filled_shells": {"Sc 3d": {"electrons_per_atom": 1.8, "centre_eV": -2.55, "lower_mark_eV": -5.7, "upper_mark_eV": -0.4}, "Rh 4d": {"electrons_per_atom": 8.5, "centre_eV": -2.62, "lower_mark_eV": -3.7, "upper_mark_eV": -1.6}, "Au 5d": {"electrons_per_atom": 9.6, "centre_eV": -5.57, "lower_mark_eV": -6.1, "upper_mark_eV": -4.4}}, "states_at_the_fermi_level_per_eV_per_atom": 0.57, "mean_states_per_eV_per_atom_in_ranges_from_the_fermi_level": {"−1.5 to 0 eV": 0.46, "−0.3 to 0 eV": 0.52, "0 to 0.3 eV": 0.66, "0 to 1.5 eV": 1.07}, "shares_at_the_fermi_level_percent": {"Sc 3d": 47, "Rh 4d": 19, "Au 5d": 5, "the rest": 29}, "states_at_the_fermi_level_per_eV_per_atom_of_its_element": {"Sc 3d": 0.54, "Rh 4d": 0.43, "Au 5d": 0.11}}, "ground_state": {"method": "r²SCAN", "program": "our DFT code", "energy_above_hull_meV_per_atom": 63, "magnetic_order": "none"}, "notes_on_the_results": {"notes": ["Within 1.5 eV of the Fermi level the density of states, per eV and atom and averaged over about 0.1 eV, is highest (1.90) at +1.45 eV. Within 1.5 eV of the Fermi level it is lowest (0.32) at −1.15 eV."]}, "run_times": {"this_property": ["Our DFT code, r²SCAN single point with density of states (4 atoms, 704 k-points, 3,920-point k-mesh for the density of states): 30 s on 4 vCPUs (Intel Xeon)."]}}